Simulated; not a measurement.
{"material": "amorphous Al₀.₈Ta₀.₂O₁.₇ on Ge", "family": "amorphous insulators on silicon, germanium and other cubic channels", "design": {"channel": "Ge", "host": "Al", "guest": "Ta", "share": 0.2, "nitrogen": 0}, "what": "one periodic stack of amorphous Al₀.₈Ta₀.₂O₁.₇ and Ge(001), with two interfaces", "formula": "Al40Ta10Ge88O101", "method": "A stack is periodic, with two abrupt interfaces on Ge(001), and has no native oxide, interlayer, hydrogen or fixed charge. The insulator has just enough extra anions to take the electrons of the faces' cut bonds. The insulator was melted and quenched between the faces by the learned potential PET-MAD, with every mass set to 25 u, under restraints that keep the channel whole, its back bonds free of anions, the anions apart and the film unpolarised. Then r²SCAN relaxed it for up to about eight steps at one k-point, with the channel's inner planes held, and lined up the two sides by the potentials at their atoms. The insulator's edges are medians over 6 cells of the glass alone, which PET-MAD quenched and r²SCAN relaxed. They are from PBE0 with 1/ε∞ of exact exchange, in one snapshot of PET-MAD's zero-point and 300 K vibrations. The channel's edges are HSE06's at r²SCAN's lattice, with the valence edge raised as spin–orbit coupling raises r²SCAN's. The code is our DFT code, but for the channel's lattice and spin–orbit shift and the glass's ε∞, which are VASP's.", "check_against_measurements": {"summary": "This method failed its check, against internal photoemission from one group on 12 channels and photoemission from seven groups on silicon. Between channels, a change in the insulator's conduction edge over the channel's valence edge was 0.68 eV off (root mean square), where 0.5 was allowed and predicting no change gives 0.70. A change of insulator was 0.69 eV off for electrons, against 0.64, and 0.87 for holes, against 0.92. Without silica, both were about twice as far off as predicting no change. Against internal photoemission, the conduction edges of insulators other than silica lay 0.5 eV too low on silicon, on average, and 0.5 eV too high on germanium. Barriers for holes were 0.7 eV too high on average, and Al₂O₃'s and HfO₂'s on silicon 0.9 to 2.3 eV too high. Nine of the alloy channels weren't compared, SiGe among them. The channel's gap, which the barrier for electrons subtracts, is unchecked, as are the density, the permittivity and the bonds.", "properties": {}}, "caveats": ["The potential feels no long-range field, and it sets where the ions near the interface end up, and so the interface's dipole. Melting eight pairs again in r²SCAN moved their mean barriers by up to 0.7 eV, and the standard errors leave that out.", "A stack has a gap if r²SCAN gives it over 0.3 eV at its one k-point. The others are averaged in, and the mean is unsound if they are the majority.", "By our own rule, a cell is partly crystallised if its cations' strongest Bragg peak is over half a perfect crystal's. Glassy ones have 0.15 to 0.4 of it, and some lie between.", "The hybrid's gaps of these glasses can miss those of real films by about 2 eV either way. Silica's is 9.9 eV against a measured 8.9 (Afanas'ev and Stesmans, 2000)."], "against_photoemission": "This very pair wasn't compared. In the check's Al₂O₃ on Ge, the insulator's conduction edge over the channel's valence edge is 0.58 eV above one group's measured value, and the barrier for holes is 0.48 eV above what follows from that group's gap of the insulator. This design may miss by another amount.", "this_stack": {"electron_barrier_ev": 2.183, "hole_barrier_ev": 4.293, "r2scan_gap_at_one_k_point_ev": 1.05}, "mean_of_all_stacks": {"electron_barrier_ev": 2.494, "hole_barrier_ev": 3.984, "percent_with_a_gap": 100.0}, "partly_crystallised": false, "strongest_bragg_peak_of_the_cations": 0.234, "mean_atom_of_the_channel_faces": {"bonds_to_insulator_anions": 2.062, "bonds_to_insulator_cations": 0.188, "bonds_along_the_face": 0.0, "share_with_under_four_bonds": 0.062}, "largest_force_left_ev_angstrom": 0.089, "quench_ps": 13.8, "structure_from_learned_potential": {"lattice_angstrom": [[11.361, 0.0, 0.0], [0.0, 11.361, 0.0], [0.0, 0.0, 31.426]], "sites_fractional": [["Ge", 0.9835, 0.0092, 0.4527], ["Ge", 0.2524, 0.2434, 0.4469], ["Ge", 0.0367, 0.5162, 0.4455], ["Ge", 0.2534, 0.732, 0.47], ["Ge", 0.5299, 0.0164, 0.4471], ["Ge", 0.7091, 0.258, 0.4463], ["Ge", 0.4557, 0.4691, 0.4756], ["Ge", 0.7801, 0.7785, 0.4492], ["Ge", 0.1432, 0.3798, 0.4006], ["Ge", 0.3842, 0.1236, 0.4041], ["Ge", 0.1354, 0.8772, 0.4147], ["Ge", 0.3789, 0.612, 0.4113], ["Ge", 0.592, 0.4007, 0.4061], ["Ge", 0.8702, 0.1444, 0.4072], ["Ge", 0.6335, 0.8734, 0.4034], ["Ge", 0.8832, 0.6282, 0.4072], ["Ge", 0.004, 0.2558, 0.3617], ["Ge", 0.2509, 0.9985, 0.3635], ["Ge", 0.0082, 0.7563, 0.3638], ["Ge", 0.2605, 0.5089, 0.3587], ["Ge", 0.5013, 0.2538, 0.3599], ["Ge", 0.7552, 0.0066, 0.3613], ["Ge", 0.4977, 0.7461, 0.364], ["Ge", 0.7485, 0.5018, 0.3638], ["Ge", 0.125, 0.125, 0.3163], ["Ge", 0.375, 0.375, 0.3163], ["Ge", 0.125, 0.625, 0.3163], ["Ge", 0.375, 0.875, 0.3163], ["Ge", 0.625, 0.125, 0.3163], ["Ge", 0.875, 0.375, 0.3163], ["Ge", 0.625, 0.625, 0.3163], ["Ge", 0.875, 0.875, 0.3163], ["Ge", 0.0, 0.0, 0.2711], ["Ge", 0.25, 0.25, 0.2711], ["Ge", 0.0, 0.5, 0.2711], ["Ge", 0.25, 0.75, 0.2711], ["Ge", 0.5, 0.0, 0.2711], ["Ge", 0.75, 0.25, 0.2711], ["Ge", 0.5, 0.5, 0.2711], ["Ge", 0.75, 0.75, 0.2711], ["Ge", 0.125, 0.375, 0.2259], ["Ge", 0.375, 0.125, 0.2259], ["Ge", 0.125, 0.875, 0.2259], ["Ge", 0.375, 0.625, 0.2259], ["Ge", 0.625, 0.375, 0.2259], ["Ge", 0.875, 0.125, 0.2259], ["Ge", 0.625, 0.875, 0.2259], ["Ge", 0.875, 0.625, 0.2259], ["Ge", 0.0, 0.25, 0.1808], ["Ge", 0.25, 0.0, 0.1808], ["Ge", 0.0, 0.75, 0.1808], ["Ge", 0.25, 0.5, 0.1808], ["Ge", 0.5, 0.25, 0.1808], ["Ge", 0.75, 0.0, 0.1808], ["Ge", 0.5, 0.75, 0.1808], ["Ge", 0.75, 0.5, 0.1808], ["Ge", 0.125, 0.125, 0.1356], ["Ge", 0.375, 0.375, 0.1356], ["Ge", 0.125, 0.625, 0.1356], ["Ge", 0.375, 0.875, 0.1356], ["Ge", 0.625, 0.125, 0.1356], ["Ge", 0.875, 0.375, 0.1356], ["Ge", 0.625, 0.625, 0.1356], ["Ge", 0.875, 0.875, 0.1356], ["Ge", 0.9896, 0.0183, 0.0892], ["Ge", 0.2538, 0.2434, 0.0914], ["Ge", 0.9971, 0.5039, 0.0902], ["Ge", 0.2458, 0.7573, 0.0918], ["Ge", 0.5011, 0.0049, 0.0867], ["Ge", 0.7514, 0.2503, 0.0875], ["Ge", 0.4991, 0.5074, 0.0906], ["Ge", 0.7549, 0.7459, 0.0858], ["Ge", 0.121, 0.3675, 0.0522], ["Ge", 0.3703, 0.1286, 0.0406], ["Ge", 0.1258, 0.8932, 0.0507], ["Ge", 0.3767, 0.6411, 0.0476], ["Ge", 0.6213, 0.382, 0.0458], ["Ge", 0.8673, 0.132, 0.0346], ["Ge", 0.6285, 0.8781, 0.0402], ["Ge", 0.8882, 0.6229, 0.0367], ["Ge", 0.006, 0.2866, 0.9925], ["Ge", 0.2564, 0.9839, 0.996], ["Ge", 0.0147, 0.7864, 0.9987], ["Ge", 0.2545, 0.4945, 0.0151], ["Ge", 0.4676, 0.2915, 0.0014], ["Ge", 0.7669, 0.9449, 0.9814], ["Ge", 0.4695, 0.7765, 0.9957], ["Ge", 0.7437, 0.4953, 0.9936], ["O", 0.9663, 0.5787, 0.5336], ["O", 0.3345, 0.1877, 0.7749], ["O", 0.8401, 0.9651, 0.8629], ["O", 0.3457, 0.6659, 0.581], ["Al", 0.3086, 0.8687, 0.7506], ["Al", 0.958, 0.9188, 0.8311], ["Al", 0.5505, 0.4057, 0.6006], ["O", 0.1174, 0.0053, 0.5691], ["O", 0.5909, 0.543, 0.6146], ["O", 0.2658, 0.7573, 0.8806], ["O", 0.1178, 0.4263, 0.9002], ["Al", 0.2426, 0.1474, 0.7273], ["O", 0.8226, 0.2228, 0.7409], ["Al", 0.3643, 0.0804, 0.8191], ["O", 0.6005, 0.423, 0.8765], ["O", 0.2877, 0.1254, 0.5246], ["O", 0.3205, 0.0945, 0.8699], ["O", 0.151, 0.0974, 0.6507], ["Ta", 0.9563, 0.1371, 0.7552], ["O", 0.0155, 0.6485, 0.9113], ["O", 0.4086, 0.0498, 0.6376], ["O", 0.1266, 0.8032, 0.9594], ["Al", 0.1928, 0.8633, 0.5733], ["O", 0.0983, 0.8295, 0.7121], ["Ta", 0.0206, 0.4166, 0.5388], ["O", 0.393, 0.7169, 0.4952], ["O", 0.1006, 0.2302, 0.9532], ["Al", 0.2718, 0.9999, 0.6567], ["O", 0.6986, 0.8621, 0.9409], ["O", 0.3869, 0.4007, 0.8243], ["O", 0.9846, 0.4016, 0.4796], ["O", 0.178, 0.7832, 0.5192], ["O", 0.5752, 0.7691, 0.5648], ["O", 0.8727, 0.4462, 0.8706], ["O", 0.5129, 0.0739, 0.798], ["Al", 0.3592, 0.2658, 0.543], ["O", 0.2923, 0.2435, 0.5946], ["O", 0.7746, 0.7279, 0.5984], ["O", 0.5742, 0.8526, 0.8394], ["O", 0.8262, 0.2919, 0.6507], ["O", 0.9002, 0.5352, 0.6477], ["O", 0.4718, 0.5559, 0.7073], ["Al", 0.5481, 0.4208, 0.7027], ["Al", 0.74, 0.4962, 0.8907], ["Al", 0.4976, 0.1821, 0.7574], ["O", 0.4893, 0.6362, 0.8512], ["O", 0.2812, 0.9989, 0.7161], ["Al", 0.6523, 0.7199, 0.9373], ["O", 0.3234, 0.7635, 0.7054], ["Al", 0.1934, 0.7546, 0.6728], ["Al", 0.6376, 0.2211, 0.5333], ["O", 0.6486, 0.712, 0.7295], ["O", 0.2197, 0.0333, 0.9451], ["Al", 0.5662, 0.9235, 0.7914], ["O", 0.1409, 0.6066, 0.4758], ["O", 0.7104, 0.9179, 0.7689], ["O", 0.292, 0.4544, 0.6353], ["Al", 0.4059, 0.0321, 0.5349], ["Al", 0.3097, 0.5193, 0.5843], ["Al", 0.2673, 0.4331, 0.9279], ["O", 0.0606, 0.7587, 0.5817], ["Al", 0.2217, 0.8399, 0.8342], ["Al", 0.8148, 0.3421, 0.7049], ["O", 0.9846, 0.3038, 0.7967], ["O", 0.6681, 0.6256, 0.9798], ["O", 0.7916, 0.0776, 0.9502], ["O", 0.3118, 0.2362, 0.6896], ["Al", 0.6239, 0.6876, 0.6123], ["O", 0.4214, 0.4101, 0.5648], ["O", 0.3685, 0.8844, 0.9808], ["Al", 0.4631, 0.4815, 0.8596], ["Al", 0.0447, 0.5198, 0.9375], ["O", 0.1878, 0.5328, 0.9643], ["O", 0.3162, 0.2924, 0.9156], ["O", 0.9795, 0.0645, 0.5073], ["O", 0.6989, 0.6477, 0.8904], ["O", 0.8999, 0.3664, 0.5743], ["Al", 0.7243, 0.7905, 0.5475], ["O", 0.2019, 0.7704, 0.7841], ["O", 0.6933, 0.4253, 0.7123], ["O", 0.7232, 0.732, 0.4973], ["O", 0.3009, 0.9471, 0.8039], ["O", 0.6264, 0.1309, 0.4657], ["O", 0.083, 0.865, 0.8605], ["O", 0.1195, 0.2213, 0.8626], ["Ta", 0.8012, 0.1038, 0.892], ["Al", 0.3957, 0.6806, 0.8954], ["Al", 0.9167, 0.8017, 0.5968], ["O", 0.7357, 0.6777, 0.8063], ["Ta", 0.4948, 0.7169, 0.7066], ["O", 0.9071, 0.2202, 0.8821], ["O", 0.1407, 0.1476, 0.465], ["Al", 0.0641, 0.7469, 0.7596], ["O", 0.0315, 0.5993, 0.7466], ["Ta", 0.7779, 0.773, 0.76], ["O", 0.4911, 0.7272, 0.9379], ["O", 0.913, 0.8929, 0.9804], ["Ta", 0.063, 0.4334, 0.7665], ["O", 0.3429, 0.3319, 0.4864], ["O", 0.7447, 0.1234, 0.5504], ["O", 0.0721, 0.4883, 0.8221], ["O", 0.1187, 0.6274, 0.6674], ["O", 0.9443, 0.81, 0.7896], ["Al", 0.8727, 0.043, 0.548], ["O", 0.7016, 0.3212, 0.4967], ["O", 0.3588, 0.4048, 0.9845], ["O", 0.9572, 0.4267, 0.9698], ["O", 0.662, 0.1162, 0.6326], ["O", 0.5451, 0.7595, 0.6538], ["Al", 0.9917, 0.5697, 0.6889], ["O", 0.9153, 0.115, 0.597], ["Al", 0.1117, 0.765, 0.9063], ["O", 0.9341, 0.0157, 0.7168], ["O", 0.9636, 0.9064, 0.6371], ["O", 0.9847, 0.0495, 0.8039], ["O", 0.1681, 0.5131, 0.5571], ["Al", 0.0971, 0.6554, 0.5393], ["O", 0.8756, 0.8955, 0.4631], ["Ta", 0.5225, 0.1563, 0.6556], ["O", 0.4828, 0.9588, 0.4951], ["O", 0.484, 0.3344, 0.7464], ["O", 0.3494, 0.9029, 0.5601], ["Al", 0.1292, 0.1244, 0.5238], ["O", 0.3665, 0.5277, 0.9023], ["O", 0.2198, 0.4079, 0.7527], ["Al", 0.0397, 0.043, 0.6173], ["O", 0.2228, 0.8653, 0.6336], ["O", 0.4689, 0.8481, 0.7541], ["Al", 0.9621, 0.8832, 0.6922], ["Al", 0.9243, 0.3966, 0.6284], ["O", 0.5467, 0.1184, 0.7118], ["O", 0.9561, 0.4175, 0.717], ["O", 0.5326, 0.2521, 0.9538], ["Al", 0.6268, 0.7118, 0.8439], ["O", 0.5186, 0.3306, 0.6534], ["O", 0.8447, 0.8924, 0.5558], ["Ta", 0.2138, 0.1698, 0.9085], ["Ta", 0.2275, 0.3068, 0.6422], ["Al", 0.6213, 0.3078, 0.9156], ["O", 0.8784, 0.7612, 0.7099], ["O", 0.7246, 0.4174, 0.941], ["Al", 0.3499, 0.3581, 0.7752], ["O", 0.1015, 0.1951, 0.7364], ["O", 0.1067, 0.2723, 0.5397], ["O", 0.6549, 0.3049, 0.582], ["O", 0.0693, 0.3438, 0.6373], ["Ta", 0.0096, 0.3545, 0.8578], ["Al", 0.4225, 0.7637, 0.5485], ["O", 0.4904, 0.17, 0.5439], ["O", 0.663, 0.1874, 0.8833], ["Al", 0.7738, 0.2046, 0.6047]]}, "structure_after_r2scan": {"lattice_angstrom": [[11.361, 0.0, 0.0], [0.0, 11.361, 0.0], [0.0, 0.0, 31.426]], "sites_fractional": [["Ge", 0.9694, 0.0012, 0.4536], ["Ge", 0.2392, 0.2343, 0.4466], ["Ge", 0.0291, 0.5055, 0.4448], ["Ge", 0.225, 0.7281, 0.4743], ["Ge", 0.5201, 0.0093, 0.448], ["Ge", 0.698, 0.254, 0.4498], ["Ge", 0.4347, 0.4493, 0.4817], ["Ge", 0.7706, 0.7717, 0.4498], ["Ge", 0.1383, 0.3748, 0.4003], ["Ge", 0.3783, 0.1199, 0.4054], ["Ge", 0.1266, 0.8721, 0.4151], ["Ge", 0.4049, 0.5802, 0.4102], ["Ge", 0.59, 0.3985, 0.4049], ["Ge", 0.8616, 0.1418, 0.4081], ["Ge", 0.6289, 0.871, 0.4043], ["Ge", 0.8773, 0.6233, 0.4088], ["Ge", 0.9987, 0.2511, 0.3615], ["Ge", 0.2478, 0.9941, 0.3636], ["Ge", 0.0035, 0.7501, 0.3641], ["Ge", 0.2596, 0.5051, 0.3593], ["Ge", 0.4971, 0.2498, 0.36], ["Ge", 0.7512, 0.0035, 0.3613], ["Ge", 0.4963, 0.7418, 0.3637], ["Ge", 0.7472, 0.4994, 0.3628], ["Ge", 0.125, 0.125, 0.3163], ["Ge", 0.375, 0.375, 0.3163], ["Ge", 0.125, 0.625, 0.3163], ["Ge", 0.375, 0.875, 0.3163], ["Ge", 0.625, 0.125, 0.3163], ["Ge", 0.875, 0.375, 0.3163], ["Ge", 0.625, 0.625, 0.3163], ["Ge", 0.875, 0.875, 0.3163], ["Ge", 0.0, 0.0, 0.2711], ["Ge", 0.25, 0.25, 0.2711], ["Ge", 0.0, 0.5, 0.2711], ["Ge", 0.25, 0.75, 0.2711], ["Ge", 0.5, 0.0, 0.2711], ["Ge", 0.75, 0.25, 0.2711], ["Ge", 0.5, 0.5, 0.2711], ["Ge", 0.75, 0.75, 0.2711], ["Ge", 0.125, 0.375, 0.2259], ["Ge", 0.375, 0.125, 0.2259], ["Ge", 0.125, 0.875, 0.2259], ["Ge", 0.375, 0.625, 0.2259], ["Ge", 0.625, 0.375, 0.2259], ["Ge", 0.875, 0.125, 0.2259], ["Ge", 0.625, 0.875, 0.2259], ["Ge", 0.875, 0.625, 0.2259], ["Ge", 0.0, 0.25, 0.1808], ["Ge", 0.25, 0.0, 0.1808], ["Ge", 0.0, 0.75, 0.1808], ["Ge", 0.25, 0.5, 0.1808], ["Ge", 0.5, 0.25, 0.1808], ["Ge", 0.75, 0.0, 0.1808], ["Ge", 0.5, 0.75, 0.1808], ["Ge", 0.75, 0.5, 0.1808], ["Ge", 0.125, 0.125, 0.1356], ["Ge", 0.375, 0.375, 0.1356], ["Ge", 0.125, 0.625, 0.1356], ["Ge", 0.375, 0.875, 0.1356], ["Ge", 0.625, 0.125, 0.1356], ["Ge", 0.875, 0.375, 0.1356], ["Ge", 0.625, 0.625, 0.1356], ["Ge", 0.875, 0.875, 0.1356], ["Ge", 0.9897, 0.0163, 0.0898], ["Ge", 0.2529, 0.2427, 0.0926], ["Ge", 0.9974, 0.5013, 0.091], ["Ge", 0.2463, 0.7555, 0.0923], ["Ge", 0.5014, 0.0015, 0.0875], ["Ge", 0.7506, 0.2478, 0.0883], ["Ge", 0.4987, 0.5062, 0.0908], ["Ge", 0.754, 0.7435, 0.0866], ["Ge", 0.1143, 0.3583, 0.053], ["Ge", 0.3669, 0.1236, 0.0424], ["Ge", 0.1209, 0.8864, 0.0514], ["Ge", 0.3691, 0.6326, 0.0469], ["Ge", 0.6174, 0.3761, 0.0467], ["Ge", 0.8588, 0.12, 0.036], ["Ge", 0.6242, 0.8696, 0.0409], ["Ge", 0.8844, 0.6163, 0.038], ["Ge", 0.9949, 0.271, 0.9957], ["Ge", 0.2536, 0.9778, 0.9996], ["Ge", 0.0083, 0.7764, 0.0008], ["Ge", 0.2468, 0.4837, 0.0167], ["Ge", 0.4626, 0.284, 0.0035], ["Ge", 0.7621, 0.9363, 0.9838], ["Ge", 0.4628, 0.7696, 0.9974], ["Ge", 0.7382, 0.4897, 0.9961], ["O", 0.9532, 0.5624, 0.5339], ["O", 0.3196, 0.1651, 0.7776], ["O", 0.8219, 0.9419, 0.864], ["O", 0.3333, 0.6399, 0.5831], ["Al", 0.2916, 0.8448, 0.7527], ["Al", 0.9396, 0.8943, 0.8326], ["Al", 0.5342, 0.3789, 0.602], ["O", 0.0983, 0.9875, 0.5716], ["O", 0.5752, 0.5171, 0.6144], ["O", 0.2508, 0.7352, 0.882], ["O", 0.1043, 0.408, 0.902], ["Al", 0.2274, 0.1247, 0.7308], ["O", 0.8057, 0.1983, 0.7421], ["Al", 0.3494, 0.0568, 0.8219], ["O", 0.5911, 0.4091, 0.8786], ["O", 0.2697, 0.1016, 0.5257], ["O", 0.3056, 0.0763, 0.8723], ["O", 0.1337, 0.0749, 0.6525], ["Ta", 0.9413, 0.1165, 0.7574], ["O", 0.9986, 0.6284, 0.9139], ["O", 0.3916, 0.0176, 0.6419], ["O", 0.1186, 0.7812, 0.9609], ["Al", 0.1741, 0.8484, 0.5762], ["O", 0.0768, 0.8007, 0.7123], ["Ta", 0.0071, 0.4005, 0.5381], ["O", 0.3657, 0.6989, 0.4963], ["O", 0.0846, 0.2149, 0.9546], ["Al", 0.2522, 0.9752, 0.6601], ["O", 0.6844, 0.8571, 0.9435], ["O", 0.3775, 0.3803, 0.8267], ["O", 0.9781, 0.3875, 0.479], ["O", 0.1536, 0.767, 0.5244], ["O", 0.5576, 0.7446, 0.5653], ["O", 0.8599, 0.4275, 0.8737], ["O", 0.4969, 0.0503, 0.7993], ["Al", 0.3402, 0.2406, 0.5449], ["O", 0.2874, 0.2095, 0.5982], ["O", 0.7562, 0.7067, 0.5994], ["O", 0.5586, 0.8325, 0.8408], ["O", 0.8074, 0.2656, 0.6508], ["O", 0.8876, 0.5047, 0.6483], ["O", 0.454, 0.5304, 0.7084], ["Al", 0.5308, 0.3953, 0.704], ["Al", 0.7289, 0.4846, 0.8933], ["Al", 0.4819, 0.1582, 0.7588], ["O", 0.4768, 0.6172, 0.8529], ["O", 0.2594, 0.9748, 0.7192], ["Al", 0.6421, 0.7133, 0.939], ["O", 0.3044, 0.7399, 0.707], ["Al", 0.1752, 0.7282, 0.6741], ["Al", 0.621, 0.195, 0.532], ["O", 0.6268, 0.6859, 0.733], ["O", 0.2067, 0.0191, 0.9486], ["Al", 0.5483, 0.9001, 0.7924], ["O", 0.1357, 0.5923, 0.4751], ["O", 0.6923, 0.8955, 0.7699], ["O", 0.271, 0.4221, 0.6362], ["Al", 0.3891, 0.0094, 0.5348], ["Al", 0.2926, 0.4946, 0.5869], ["Al", 0.2566, 0.4159, 0.9305], ["O", 0.0412, 0.7382, 0.5873], ["Al", 0.2045, 0.8165, 0.8358], ["Al", 0.7984, 0.3162, 0.7053], ["O", 0.9673, 0.2823, 0.7987], ["O", 0.6637, 0.6201, 0.9815], ["O", 0.788, 0.0668, 0.9507], ["O", 0.2961, 0.2087, 0.6916], ["Al", 0.6062, 0.6624, 0.6126], ["O", 0.4029, 0.3859, 0.5664], ["O", 0.3669, 0.8818, 0.9832], ["Al", 0.4519, 0.4632, 0.862], ["Al", 0.0315, 0.5002, 0.9398], ["O", 0.1753, 0.5142, 0.9658], ["O", 0.3032, 0.2744, 0.9189], ["O", 0.9665, 0.0544, 0.5091], ["O", 0.6875, 0.6362, 0.8927], ["O", 0.8876, 0.3465, 0.5728], ["Al", 0.7073, 0.7701, 0.5482], ["O", 0.1834, 0.7492, 0.7851], ["O", 0.6766, 0.399, 0.713], ["O", 0.7085, 0.7215, 0.497], ["O", 0.2863, 0.9233, 0.8065], ["O", 0.6121, 0.1262, 0.4702], ["O", 0.0657, 0.8408, 0.8619], ["O", 0.1068, 0.2035, 0.8641], ["Ta", 0.7864, 0.0839, 0.8926], ["Al", 0.3841, 0.6635, 0.8974], ["Al", 0.8964, 0.7834, 0.5992], ["O", 0.7218, 0.6556, 0.8085], ["Ta", 0.4763, 0.6914, 0.7078], ["O", 0.8937, 0.1988, 0.8816], ["O", 0.1262, 0.142, 0.4659], ["Al", 0.0457, 0.7218, 0.7607], ["O", 0.0139, 0.5743, 0.747], ["Ta", 0.7588, 0.7505, 0.7613], ["O", 0.4797, 0.7153, 0.9392], ["O", 0.9036, 0.8732, 0.9785], ["Ta", 0.048, 0.4091, 0.7681], ["O", 0.3271, 0.3152, 0.4895], ["O", 0.7257, 0.0964, 0.5512], ["O", 0.057, 0.4666, 0.8231], ["O", 0.1083, 0.5966, 0.6685], ["O", 0.9273, 0.7861, 0.7906], ["Al", 0.8575, 0.0219, 0.5483], ["O", 0.6908, 0.3086, 0.5015], ["O", 0.3506, 0.3934, 0.9861], ["O", 0.9435, 0.4107, 0.9731], ["O", 0.642, 0.0852, 0.6346], ["O", 0.5306, 0.7324, 0.6554], ["Al", 0.9823, 0.5343, 0.6889], ["O", 0.8957, 0.0944, 0.5981], ["Al", 0.0963, 0.7432, 0.9083], ["O", 0.9238, 0.9955, 0.7185], ["O", 0.9424, 0.8893, 0.6389], ["O", 0.9675, 0.0252, 0.8053], ["O", 0.1517, 0.4971, 0.5596], ["Al", 0.0802, 0.6379, 0.5458], ["O", 0.8621, 0.8904, 0.4662], ["Ta", 0.5023, 0.1308, 0.6564], ["O", 0.466, 0.9421, 0.4939], ["O", 0.4683, 0.3103, 0.7483], ["O", 0.3324, 0.8808, 0.5612], ["Al", 0.1138, 0.1136, 0.5243], ["O", 0.3552, 0.5103, 0.9044], ["O", 0.2062, 0.3846, 0.7558], ["Al", 0.0196, 0.0242, 0.6192], ["O", 0.2044, 0.8424, 0.6358], ["O", 0.4507, 0.8244, 0.7556], ["Al", 0.9424, 0.8623, 0.6937], ["Al", 0.9082, 0.3666, 0.6276], ["O", 0.5291, 0.0957, 0.7127], ["O", 0.9416, 0.3893, 0.718], ["O", 0.5243, 0.2404, 0.9558], ["Al", 0.6136, 0.693, 0.8457], ["O", 0.5013, 0.3061, 0.655], ["O", 0.8293, 0.8715, 0.5574], ["Ta", 0.1998, 0.1534, 0.9113], ["Ta", 0.2097, 0.2731, 0.6435], ["Al", 0.6148, 0.295, 0.918], ["O", 0.853, 0.745, 0.7104], ["O", 0.7133, 0.4084, 0.9436], ["Al", 0.3367, 0.3359, 0.7783], ["O", 0.0873, 0.1748, 0.7392], ["O", 0.1053, 0.2616, 0.5424], ["O", 0.6352, 0.2749, 0.5836], ["O", 0.0511, 0.3102, 0.6381], ["Ta", 0.9954, 0.3347, 0.86], ["Al", 0.4036, 0.7405, 0.5498], ["O", 0.4727, 0.1466, 0.5444], ["O", 0.6508, 0.1729, 0.8855], ["Al", 0.7504, 0.1743, 0.6059]]}, "definitions": "The barrier for holes is the channel's valence edge less the insulator's, and that for electrons is the insulator's conduction edge less the channel's. By our own rule, the glass's valence edge passes over one filled level for every 20 anions, which in oxides usually puts it 0.2 to 0.7 eV under the highest, and with nitrogen can put it further. Its conduction edge passes over up to as many empty levels that are spread over fewer than ten atoms.", "run_times": ["r²SCAN and HSE06 on the channel's crystal in our DFT code (8 atoms): 44 s on 16 vCPUs (Intel Xeon).", "melt, quench and vibrations of the glass with PET-MAD, 6 runs (119 atoms): 1,177 to 2,408 s each on 4 vCPUs (AMD EPYC, Intel Xeon).", "r²SCAN relaxation of the glass in our DFT code, 6 runs (119 atoms): 113 to 443 s each on 16 vCPUs (AMD EPYC, Intel Xeon).", "levels of the glass in our DFT code, once with HSE06 and twice with dielectric-dependent PBE0, 6 runs (119 atoms): 193 to 352 s each on 16 vCPUs (AMD EPYC, Intel Xeon).", "melt and quench of the insulator on the channel with PET-MAD, 10 runs (239 atoms): 634 to 2,091 s each on 16 vCPUs (AMD EPYC, Intel Xeon).", "r²SCAN relaxation of the stack in our DFT code, 10 runs (239 atoms): 152 to 1,148 s each on 16 vCPUs (AMD EPYC, Intel Xeon)."]}